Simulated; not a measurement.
{"formula": "FeIrZn", "space_group": "Cmcm", "property": "orbital make-up of the electronic states", "method": {"name": "r²SCAN, with Löwdin's projections of the states", "program": "our DFT code", "known_error": "In our tests on 61 crystals, our DFT code and VASP agreed within 0.05 eV on a centre and 1 point on a share nine times in ten, but another choice of orbitals often changes a share by 10 to 60% of itself, and typically moves a centre by 0.1 eV, or by 0.3 for an early metal's d and 0.7 for a metal's p."}, "notes": ["Our DFT code projects the states on free atoms' orbitals, made orthogonal by Löwdin's method, and our own script averages over energy, so counts and shares are approximate.", "A shell's centre is the mean energy of the middle 80% of its filled states, over all its element's atoms, and its marks are the means around their 10% and 90% points. Its count includes its share of the bonds, so a formally empty shell has one too.", "In our tests against measurement (in arXiv:1505.05245 and arXiv:2007.11150), r²SCAN put the d states of Zn and Cd 1.6 to 3.2 eV too high.", "Energies are from the Fermi level, and states are counted down to −12 eV, or −17 for Zn 3d. A shell may have gaps between its marks, so its centre is a mean and needn't be a level. Weight in a distant band can pull a mark far out, and the centre too.", "Densities of states are of both spins, and are converged to about 5%, except beside narrow peaks and in dips. Those at the Fermi level are averaged over about 0.1 eV, so beside a steep edge they take in its tail.", "The rest of the states lies in shells that aren't named, such as most elements' outer s, or in no orbital, as between the atoms. Most metals' empty p shells aren't projected on, so their neighbours' counts and shares take in part of that weight.", "These states are calculated without spin–orbit coupling, which would split Ir 5d.", "The remaining notes are on the crystal's structure and ground state.", "r²SCAN puts the magnetic metals Cr, Fe and Co too low in energy beside many of their compounds, so one that has been made can seem unstable, most of all where that element is among its competing phases.", "r²SCAN can give a metal moments that are too large, or that the real one lacks, and can choose the wrong order."], "caution": "The crystal's structure or ground state is in some doubt; see the notes after the results.", "structure": {"cell": {"a": 2.802, "b": 13.387, "c": 4.252}, "sites": [["Fe", "4c", 0, 0.0581, 0.25], ["Ir", "4c", 0, 0.3959, 0.25], ["Zn", "4c", 0, 0.7262, 0.25]], "relaxed_in": "r²SCAN", "starting_structure": "a calculated one from the Alexandria database"}, "values": {"filled_shells": {"Fe 3d": {"electrons_per_atom": 6.6, "centre_eV": -3.52, "lower_mark_eV": -5.5, "upper_mark_eV": -1.0}, "Ir 5d": {"electrons_per_atom": 8.3, "centre_eV": -3.2, "lower_mark_eV": -5.8, "upper_mark_eV": -1.1}, "Zn 3d": {"electrons_per_atom": 10.0, "centre_eV": -7.58, "lower_mark_eV": -8.2, "upper_mark_eV": -6.7}}, "states_at_the_fermi_level_per_eV_per_atom": 0.46, "mean_states_per_eV_per_atom_in_ranges_from_the_fermi_level": {"−1.5 to 0 eV": 0.67, "−0.3 to 0 eV": 0.53, "0 to 0.3 eV": 0.48, "0 to 1.5 eV": 0.81}, "shares_at_the_fermi_level_percent": {"Fe 3d": 53, "Ir 5d": 25, "Zn 3d": 1, "the rest": 22}, "states_at_the_fermi_level_per_eV_per_atom_of_its_element": {"Fe 3d": 0.73, "Ir 5d": 0.34, "Zn 3d": 0.011}}, "ground_state": {"method": "r²SCAN", "program": "our DFT code", "energy_above_hull_meV_per_atom": 61, "magnetic_order": "antiferromagnetic"}, "notes_on_the_results": {"notes": ["Within 1.5 eV of the Fermi level the density of states, per eV and atom and averaged over about 0.1 eV, is highest (1.41) at +1.25 eV. Within 1.5 eV of the Fermi level it is lowest (0.43) at +0.40 eV.", "The remaining notes are on the crystal's structure and ground state.", "In its magnetic order, a distortion shifts atoms by up to 0.01 Å, which is averaged out in the structure that is given."]}, "run_times": {"this_property": ["Our DFT code, r²SCAN single point with density of states (12 atoms, 336 k-points, 1,920-point k-mesh for the density of states, spin-polarised): 2.3 min on 16 vCPUs (AMD EPYC)."]}}